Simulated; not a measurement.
{"formula": "CdZn2S3", "space_group": "Cc", "property": "infrared spectrum", "method": {"name": "r²SCAN, from the harmonic vibrations at Γ and the Born charges", "program": "dft", "known_error": "In our tests of r²SCAN on 200 measured infrared and Raman lines of 41 crystals, half of the frequencies were within 1.6% and nine in ten within 7%, soft ones worst, but no intensity was compared with a measurement."}, "notes": ["By symmetry, the optical modes are 16A′ + 17A″, seen in both Raman and infrared spectra.", "Only a few kinds of bond are examined in naming a mode's motion, so it may also stretch others.", "The lines are at their harmonic, transverse frequencies. Stability away from Γ wasn't calculated. Intensities are areas, averaged over directions and for a mole of the formula as it's written. A relative one has the largest as 100. Brackets give the direction of the field that is absorbed. Only the main shares of the kinetic energy are given.", "The remaining notes are on the crystal's structure and ground state.", "The gap in r²SCAN is typically 20 to 30% too narrow, by our tests."], "caution": "Some of these results are doubtful; see the notes after them.", "values": {"infrared_active_lines": 33, "strongest_line_cm-1": 256, "its_intensity_km_per_mol": 537, "total_intensity_km_per_mol": 1660, "highest_polar_longitudinal_frequency_cm-1": 337, "lines": [{"frequency_cm-1": 55, "symmetry": "A″ (∥ b)", "relative_intensity": 0, "raman_active": true, "kinetic_energy": "Cd 65%, Zn 18%, S 17%"}, {"frequency_cm-1": 57, "symmetry": "A′ (⊥ b)", "relative_intensity": 0, "raman_active": true, "kinetic_energy": "Cd 56%, Zn 26%, S 19%"}, {"frequency_cm-1": 68, "symmetry": "A″ (∥ b)", "relative_intensity": 0, "raman_active": true, "kinetic_energy": "Cd 58%, Zn 26%, S 15%"}, {"frequency_cm-1": 73, "symmetry": "A′ (⊥ b)", "relative_intensity": 0, "raman_active": true, "kinetic_energy": "Cd 44%, Zn 40%, S 16%"}, {"frequency_cm-1": 82, "symmetry": "A′ (⊥ b)", "relative_intensity": 0, "raman_active": true, "kinetic_energy": "Zn 58%, Cd 27%, S 15%"}, {"frequency_cm-1": 87, "symmetry": "A″ (∥ b)", "relative_intensity": 0, "raman_active": true, "kinetic_energy": "Zn 70%, S 16%"}, {"frequency_cm-1": 96, "symmetry": "A″ (∥ b)", "relative_intensity": 0, "raman_active": true, "kinetic_energy": "Zn 47%, Cd 41%"}, {"frequency_cm-1": 101, "symmetry": "A′ (⊥ b)", "relative_intensity": 0, "raman_active": true, "kinetic_energy": "Zn 61%, Cd 25%"}, {"frequency_cm-1": 108, "symmetry": "A′ (⊥ b)", "relative_intensity": 0, "raman_active": true, "kinetic_energy": "Zn 73%"}, {"frequency_cm-1": 110, "symmetry": "A″ (∥ b)", "relative_intensity": 0, "raman_active": true, "kinetic_energy": "Zn 75%"}, {"frequency_cm-1": 165, "symmetry": "A″ (∥ b)", "relative_intensity": 0, "raman_active": true, "kinetic_energy": "Zn 65%, Cd 31%"}, {"frequency_cm-1": 169, "symmetry": "A′ (⊥ b)", "relative_intensity": 0, "raman_active": true, "kinetic_energy": "Zn 71%, Cd 23%"}, {"frequency_cm-1": 174, "symmetry": "A″ (∥ b)", "relative_intensity": 0, "raman_active": true, "kinetic_energy": "Zn 84%"}, {"frequency_cm-1": 174, "symmetry": "A′ (⊥ b)", "relative_intensity": 0, "raman_active": true, "kinetic_energy": "Zn 82%"}, {"frequency_cm-1": 184, "symmetry": "A″ (∥ b)", "relative_intensity": 0, "raman_active": true, "kinetic_energy": "Zn 90%"}, {"frequency_cm-1": 251, "symmetry": "A′ (⊥ b)", "relative_intensity": 90, "raman_active": true, "kinetic_energy": "S 74%, Zn 17%"}, {"frequency_cm-1": 256, "symmetry": "A′ (⊥ b)", "relative_intensity": 100, "raman_active": true, "kinetic_energy": "S 70%, Zn 25%", "motion": "stretches Zn–S"}, {"frequency_cm-1": 257, "symmetry": "A″ (∥ b)", "relative_intensity": 95, "raman_active": true, "kinetic_energy": "S 72%, Zn 21%", "motion": "stretches Zn–S"}, {"frequency_cm-1": 267, "symmetry": "A″ (∥ b)", "relative_intensity": 1, "raman_active": true, "kinetic_energy": "S 81%"}, {"frequency_cm-1": 270, "symmetry": "A′ (⊥ b)", "relative_intensity": 0, "raman_active": true, "kinetic_energy": "S 82%"}, {"frequency_cm-1": 278, "symmetry": "A′ (⊥ b)", "relative_intensity": 6, "raman_active": true, "kinetic_energy": "S 85%", "motion": "stretches Zn–S"}, {"frequency_cm-1": 278, "symmetry": "A″ (∥ b)", "relative_intensity": 0, "raman_active": true, "kinetic_energy": "S 89%"}, {"frequency_cm-1": 283, "symmetry": "A″ (∥ b)", "relative_intensity": 3, "raman_active": true, "kinetic_energy": "S 87%", "motion": "stretches Zn–S"}, {"frequency_cm-1": 287, "symmetry": "A″ (∥ b)", "relative_intensity": 0, "raman_active": true, "kinetic_energy": "S 90%", "motion": "stretches Zn–S"}, {"frequency_cm-1": 291, "symmetry": "A′ (⊥ b)", "relative_intensity": 3, "raman_active": true, "kinetic_energy": "S 85%", "motion": "stretches Zn–S"}, {"frequency_cm-1": 293, "symmetry": "A′ (⊥ b)", "relative_intensity": 0, "raman_active": true, "kinetic_energy": "S 89%", "motion": "stretches Zn–S"}, {"frequency_cm-1": 309, "symmetry": "A′ (⊥ b)", "relative_intensity": 0, "raman_active": true, "kinetic_energy": "S 94%", "motion": "stretches Zn–S"}, {"frequency_cm-1": 310, "symmetry": "A″ (∥ b)", "relative_intensity": 0, "raman_active": true, "kinetic_energy": "S 92%", "motion": "stretches Zn–S"}, {"frequency_cm-1": 316, "symmetry": "A″ (∥ b)", "relative_intensity": 1, "raman_active": true, "kinetic_energy": "S 94%", "motion": "stretches Zn–S"}, {"frequency_cm-1": 321, "symmetry": "A′ (⊥ b)", "relative_intensity": 0, "raman_active": true, "kinetic_energy": "S 90%", "motion": "stretches Zn–S"}, {"frequency_cm-1": 322, "symmetry": "A″ (∥ b)", "relative_intensity": 0, "raman_active": true, "kinetic_energy": "S 94%", "motion": "stretches Zn–S"}, {"frequency_cm-1": 326, "symmetry": "A′ (⊥ b)", "relative_intensity": 4, "raman_active": true, "kinetic_energy": "S 90%", "motion": "stretches Zn–S"}, {"frequency_cm-1": 328, "symmetry": "A″ (∥ b)", "relative_intensity": 1, "raman_active": true, "kinetic_energy": "S 90%", "motion": "stretches Zn–S"}]}, "structure": {"cell": {"a": 6.787, "b": 11.804, "c": 6.76, "beta": 109.08}, "sites": [["Cd", "4a", 0, 0.0869, 0], ["Zn", "4a", 0.0004, 0.417, 0.0028], ["Zn", "4a", 0.0017, 0.2547, 0.5038], ["S", "4a", 0.1053, 0.4185, 0.3696], ["S", "4a", 0.1357, 0.2625, 0.8717], ["S", "4a", 0.1386, 0.0947, 0.3946]], "relaxed_in": "r²SCAN", "starting_structure": "a calculated one from the Alexandria database"}, "ground_state": {"method": "r²SCAN", "program": "dft", "energy_above_hull_meV_per_atom": 10, "magnetic_order": "none"}, "notes_on_the_results": {"notes": ["The second strongest line, at 257 cm⁻¹, is 95% as strong as the strongest, so a small error could make them change places.", "The Born charges, as means over directions and each element's atoms, are 2.15 for Cd, 2.03 for Zn and −2.07 for S."]}, "run_times": {"this_property": ["r²SCAN DFPT Γ-point phonons, permittivity and Born charges with their ground state (12 atoms, 4×4×4 k-mesh, further k-points of its own for the field's response): 87 s on 16 vCPUs (AMD EPYC)."]}}